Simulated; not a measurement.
{"material": "amorphous SiO₂/largely crystalline HfO₂ with an oxide layer of 75% Ta and 25% Ca", "family": "dipole layers between amorphous silica and largely crystalline hafnia", "design": {"dopant": "Ca", "codopant": "Ta", "share": 75}, "added_cations_1e14_per_cm2": {"Ca": 1.81, "Ta": 5.44}, "method": "Learned potentials made this structure. NEP89 quenched the two films, and PET-MAD relaxed them, and then, with every mass set to 25 u, melted the middle of the stack at 5000 K, held it at 3200 K for 4.5 ps, cooled it to 1400 K in 9 ps and then to 100 K, and relaxed it. r²SCAN at 500 eV (PAW, Γ point, dipole correction) then relaxed it for up to 12 steps, towards 0.12 eV/Å. Atoms tagged 0 stayed where the potentials put them, and those tagged 2 moved as one body. The undoped stacks' and crystalline oxides' values were calculated beforehand in the DFT code, with the same PAW files. A threshold shift is the vacuum step of a blank, which is the same stack with a layer of HfO₂, less this stack's.", "check_against_measurements": "This method missed its check: for six elements, differences between mean shifts were 0.32 V off, where 0.25 was allowed and predicting no change gives 0.44. That supports a large change's direction, and not its size. The other quantities are unchecked. No measured shift was compared for Ca.", "limits": "There is no silicon channel, gate metal or fixed charge, and the layer was put at the interface by hand. The potentials have no explicit long-range electrostatics. PET-MAD's energies favour large dipoles more than r²SCAN's do, so it probably exaggerates differences between layers. The slab's free faces can set its gap. The melt's height is fixed by an assumed volume for each oxide, which the added thickness mostly repeats.", "note": "This is one small glass. Its step scatters from glass to glass by 0.6 to 1.2 V, depending on the layer, so only the mean of many is a prediction. A state's shares are as the DFT code divides it among the atoms, and another division would give other shares.", "zero_of_the_shifts": "The blank only adds HfO₂ to HfO₂, which should shift nothing, yet its vacuum step lies 0.26 ± 0.05 V from that of the stack with no layer, for an unknown cause. So the zero of these shifts is unsure by about that much, and those from the blank were mostly more negative than the measured ones.", "threshold_shift_of_all_cells_V": {"mean": -0.268, "standard_error": 0.07, "cells": 128, "mean_from_the_stack_with_no_layer": -0.003}, "r2SCAN": {"vacuum_step_hafnia_less_silica_eV": -0.375, "slab_gap_eV": 3.089, "highest_filled_state_shares": {"O": 0.95, "Si": 0.0, "Hf": 0.05, "Ta": 0.0, "Ca": 0.0}, "lowest_empty_state_shares": {"O": 0.34, "Si": 0.01, "Hf": 0.03, "Ta": 0.62, "Ca": 0.0}, "threshold_shift_V": -0.68, "largest_force_left_eV_per_angstrom": 0.09, "dopants": {"Ca": {"effective_coordination_number": 5.06, "oxygen_bond_angstrom": 2.394, "share_of_its_oxygens_on_Si": 0.1, "share_of_its_oxygens_on_Hf": 0.6}, "Ta": {"effective_coordination_number": 5.04, "oxygen_bond_angstrom": 1.934, "share_of_its_oxygens_on_Si": 0.3, "share_of_its_oxygens_on_Hf": 0.35}}, "Si_O_Si_bridges": 43, "oxygens_on_one_Si": 10, "O_O_bonds": 0}, "structure_from_the_learned_potentials": {"cell_angstrom": [10.5, 10.5, 30.0], "elements": "O Si O O O Si Si Si Si O O Si O O Si O O Si O O O Si O O O O O Si Si Si O O O O O Si O Si O Si O O O Si Si O O O Si Si O O Si O Si O O O O O O Si O O Si O O O O O O Si Hf O O Hf O Hf O Hf O O Hf O Hf O O O O O Hf Hf Hf O O Hf O O O Hf O Hf O Hf O O O O Hf Hf Hf Hf O Hf O O O Hf O O O O O Hf O Hf O O O O Hf O O O O Hf O O O O O Hf O O O Ta O O O O O Ta Ta Ta O O O Ca Ca O Ta O O O O O O O Ta", "tags": "0001011010000111101011011110001101000101110000011001111010000110010101112222112111222211111122212211222211112211122221122121221111122111212222111111111111111111111111111", "positions_angstrom": [[9.705, 2.914, 5.519], [5.353, 4.503, 6.93], [2.316, 9.972, 6.044], [5.788, 3.747, 10.841], [0.91, 6.389, 7.859], [9.72, 4.493, 11.108], [6.016, 0.155, 11.637], [0.956, 6.766, 6.26], [2.201, 8.484, 11.268], [6.154, 0.969, 8.125], [7.594, 1.298, 5.957], [10.492, 2.656, 8.669], [0.578, 3.699, 7.574], [9.272, 9.597, 12.655], [4.512, 2.732, 10.95], [1.712, 7.41, 10.187], [1.977, 9.953, 10.558], [9.18, 1.547, 6.295], [5.336, 10.092, 10.291], [6.654, 5.392, 6.55], [0.644, 4.526, 11.88], [4.773, 8.41, 13.143], [1.204, 1.643, 9.047], [3.986, 8.948, 14.463], [7.62, 4.649, 14.373], [5.054, 1.51, 11.997], [8.639, 3.874, 12.142], [7.882, 5.614, 7.556], [3.874, 9.891, 6.58], [2.011, 6.292, 9.045], [1.165, 8.278, 12.527], [6.598, 6.231, 10.309], [5.508, 2.968, 6.413], [2.817, 5.799, 12.491], [10.183, 0.298, 5.946], [0.75, 9.684, 6.509], [4.953, 0.424, 5.877], [8.036, 6.958, 9.9], [9.308, 1.839, 7.894], [2.238, 4.718, 11.52], [9.942, 10.498, 10.247], [3.2, 3.342, 11.638], [0.666, 5.363, 5.437], [6.073, 1.426, 6.559], [3.725, 6.947, 6.742], [9.153, 5.271, 6.711], [5.13, 4.514, 8.551], [2.215, 4.925, 9.868], [8.103, 3.313, 13.556], [10.303, 4.247, 6.252], [4.221, 5.457, 6.285], [9.884, 3.416, 9.927], [0.892, 0.075, 9.495], [0.944, 0.195, 14.204], [6.291, 4.754, 9.666], [3.804, 10.355, 8.144], [4.878, 4.2, 14.118], [2.442, 7.147, 5.806], [4.506, 8.368, 6.505], [0.769, 9.697, 8.142], [0.193, 8.203, 6.043], [8.774, 9.848, 11.143], [7.555, 0.436, 11.278], [7.91, 7.113, 8.206], [4.909, 0.551, 9.094], [3.703, 8.393, 11.902], [7.689, 4.542, 8.777], [4.233, 1.93, 9.606], [3.37, 6.848, 8.339], [8.221, 8.444, 10.504], [9.221, 5.966, 10.522], [9.506, 1.79, 15.801], [0.874, 6.622, 24.124], [0.866, 2.62, 22.556], [0.874, 5.145, 22.741], [4.372, 1.368, 24.137], [7.842, 9.123, 18.725], [9.604, 9.824, 18.048], [2.624, 5.472, 24.557], [1.192, 4.888, 20.033], [0.418, 2.509, 16.147], [2.041, 5.332, 18.102], [6.122, 4.032, 23.03], [6.124, 0.22, 24.563], [0.871, 1.365, 24.136], [7.87, 10.399, 22.742], [7.433, 3.528, 18.907], [5.788, 1.323, 20.828], [9.757, 7.873, 17.357], [0.787, 3.336, 18.594], [7.849, 7.723, 20.396], [4.328, 2.613, 20.475], [7.873, 6.621, 24.127], [4.369, 7.869, 22.549], [0.872, 10.4, 22.735], [4.232, 7.531, 20.434], [2.621, 2.662, 24.511], [7.868, 2.622, 22.551], [5.5, 1.864, 15.723], [6.428, 2.557, 17.369], [6.125, 7.911, 24.504], [7.872, 1.37, 24.135], [4.373, 10.396, 22.748], [2.622, 4.03, 23.035], [9.862, 3.926, 20.685], [0.439, 5.668, 15.548], [9.071, 1.01, 19.251], [2.718, 9.118, 20.809], [6.122, 9.283, 23.032], [9.621, 9.286, 23.021], [3.951, 4.962, 17.295], [6.258, 5.115, 19.446], [6.267, 0.806, 18.232], [4.373, 6.616, 24.132], [2.616, 7.914, 24.502], [9.615, 2.666, 24.513], [7.868, 7.871, 22.542], [0.861, 8.055, 20.481], [2.658, 4.177, 15.925], [9.623, 5.476, 24.555], [4.372, 5.145, 22.742], [0.929, 9.43, 18.843], [9.623, 7.917, 24.492], [2.888, 10.106, 18.854], [4.369, 2.618, 22.552], [2.621, 9.282, 23.027], [4.386, 8.795, 18.83], [2.707, 3.9, 20.898], [6.083, 6.636, 20.829], [6.393, 9.141, 20.83], [7.12, 0.34, 19.936], [9.624, 0.222, 24.552], [6.123, 5.47, 24.555], [9.559, 4.864, 17.385], [2.78, 0.028, 16.84], [9.34, 3.035, 19.031], [2.618, 0.22, 24.556], [6.81, 2.352, 13.415], [7.872, 5.149, 22.739], [0.875, 7.871, 22.538], [6.119, 2.662, 24.506], [9.62, 4.034, 23.036], [5.826, 3.998, 20.974], [9.581, 0.19, 16.226], [9.165, 2.321, 14.302], [2.606, 10.192, 15.045], [9.529, 8.96, 20.849], [1.558, 8.501, 15.169], [8.383, 2.379, 16.824], [3.121, 1.32, 19.576], [7.338, 6.729, 15.952], [6.011, 5.665, 14.923], [5.003, 2.346, 14.051], [9.263, 6.503, 16.288], [4.452, 6.412, 15.926], [10.345, 6.47, 20.032], [4.788, 3.502, 18.565], [6.056, 7.9, 17.537], [2.454, 6.396, 14.528], [5.87, 9.581, 12.814], [0.091, 8.974, 13.897], [3.462, 1.2, 14.157], [5.537, 7.03, 13.567], [4.691, 6.224, 18.725], [7.592, 6.496, 18.811], [9.526, 7.634, 14.685], [5.92, 4.502, 16.584], [2.437, 6.607, 20.433], [0.948, 4.235, 16.79]]}, "structure_after_r2SCAN": {"cell_angstrom": [10.5, 10.5, 30.0], "elements": "O Si O O O Si Si Si Si O O Si O O Si O O Si O O O Si O O O O O Si Si Si O O O O O Si O Si O Si O O O Si Si O O O Si Si O O Si O Si O O O O O O Si O O Si O O O O O O Si Hf O O Hf O Hf O Hf O O Hf O Hf O O O O O Hf Hf Hf O O Hf O O O Hf O Hf O Hf O O O O Hf Hf Hf Hf O Hf O O O Hf O O O O O Hf O Hf O O O O Hf O O O O Hf O O O O O Hf O O O Ta O O O O O Ta Ta Ta O O O Ca Ca O Ta O O O O O O O Ta", "tags": "0001011010000111101011011110001101000101110000011001111010000110010101112222112111222211111122212211222211112211122221122121221111122111212222111111111111111111111111111", "positions_angstrom": [[9.705, 2.914, 5.519], [5.353, 4.503, 6.93], [2.316, 9.972, 6.044], [5.803, 3.752, 10.833], [0.91, 6.389, 7.859], [9.725, 4.527, 11.103], [6.008, 0.224, 11.632], [0.956, 6.766, 6.26], [2.141, 8.511, 11.308], [6.154, 0.969, 8.125], [7.594, 1.298, 5.957], [10.492, 2.656, 8.669], [0.578, 3.699, 7.574], [9.285, 9.75, 12.609], [4.529, 2.738, 10.968], [1.755, 7.418, 10.196], [1.932, 9.971, 10.566], [9.18, 1.547, 6.295], [5.322, 10.106, 10.304], [6.654, 5.392, 6.55], [0.656, 4.522, 11.861], [4.721, 8.644, 13.241], [1.204, 1.643, 9.047], [4.102, 9.38, 14.555], [7.484, 4.967, 14.38], [5.05, 1.543, 12.028], [8.634, 4.04, 12.197], [7.882, 5.614, 7.556], [3.874, 9.891, 6.58], [2.011, 6.292, 9.045], [1.041, 8.311, 12.496], [6.614, 6.24, 10.307], [5.508, 2.968, 6.413], [2.779, 5.871, 12.448], [10.183, 0.298, 5.946], [0.75, 9.684, 6.509], [4.953, 0.424, 5.877], [8.046, 6.984, 9.898], [9.308, 1.839, 7.894], [2.245, 4.744, 11.506], [9.896, 10.536, 10.171], [3.239, 3.395, 11.66], [0.666, 5.363, 5.437], [6.073, 1.426, 6.559], [3.725, 6.947, 6.742], [9.153, 5.271, 6.711], [5.13, 4.514, 8.551], [2.211, 4.918, 9.85], [7.998, 3.611, 13.619], [10.303, 4.247, 6.252], [4.221, 5.457, 6.285], [9.867, 3.411, 9.938], [0.872, 0.083, 9.488], [0.856, 0.401, 14.318], [6.294, 4.763, 9.666], [3.804, 10.355, 8.144], [4.753, 4.478, 14.27], [2.442, 7.147, 5.806], [4.506, 8.368, 6.505], [0.769, 9.697, 8.142], [0.193, 8.203, 6.043], [8.748, 9.91, 11.103], [7.535, 0.506, 11.219], [7.91, 7.113, 8.206], [4.909, 0.551, 9.094], [3.6, 8.552, 12.056], [7.689, 4.542, 8.777], [4.24, 1.93, 9.624], [3.37, 6.848, 8.339], [8.216, 8.473, 10.508], [9.253, 5.997, 10.482], [9.358, 2.3, 16.033], [0.713, 7.214, 24.296], [0.705, 3.211, 22.728], [0.713, 5.737, 22.912], [4.211, 1.96, 24.308], [7.655, 9.661, 18.928], [9.446, 10.36, 18.324], [2.463, 6.063, 24.728], [1.031, 5.463, 20.212], [0.272, 3.056, 16.278], [1.911, 5.834, 18.282], [5.961, 4.623, 23.202], [5.963, 0.811, 24.735], [0.71, 1.956, 24.308], [7.709, 10.99, 22.914], [7.277, 4.088, 19.065], [5.621, 1.897, 21.012], [9.583, 8.434, 17.535], [0.596, 3.87, 18.788], [7.697, 8.275, 20.565], [4.162, 3.18, 20.644], [7.712, 7.212, 24.299], [4.208, 8.46, 22.721], [0.711, 10.992, 22.907], [4.1, 8.1, 20.611], [2.46, 3.253, 24.682], [7.706, 3.213, 22.722], [5.516, 2.27, 15.825], [6.289, 3.051, 17.555], [5.964, 8.503, 24.676], [7.711, 1.961, 24.306], [4.212, 10.988, 22.919], [2.461, 4.621, 23.206], [9.694, 4.526, 20.885], [0.285, 6.144, 15.719], [8.891, 1.566, 19.493], [2.59, 9.699, 20.961], [5.961, 9.874, 23.204], [9.46, 9.877, 23.192], [3.805, 5.486, 17.459], [6.099, 5.668, 19.61], [6.112, 1.324, 18.421], [4.212, 7.207, 24.303], [2.455, 8.506, 24.673], [9.454, 3.257, 24.684], [7.707, 8.462, 22.714], [0.722, 8.631, 20.661], [2.508, 4.673, 16.101], [9.462, 6.068, 24.726], [4.211, 5.736, 22.913], [0.802, 9.992, 19.027], [9.462, 8.508, 24.663], [2.771, 10.624, 19.002], [4.208, 3.209, 22.723], [2.46, 9.874, 23.198], [4.29, 9.342, 19.003], [2.537, 4.46, 21.06], [5.934, 7.197, 20.99], [6.213, 9.701, 21.029], [6.942, 0.884, 20.153], [9.463, 0.813, 24.724], [5.962, 6.061, 24.727], [9.441, 5.431, 17.618], [2.687, 0.251, 16.921], [9.17, 3.579, 19.272], [2.457, 0.811, 24.727], [6.702, 2.667, 13.4], [7.711, 5.74, 22.911], [0.714, 8.462, 22.71], [5.958, 3.254, 24.677], [9.46, 4.625, 23.207], [5.64, 4.572, 21.138], [9.469, 0.751, 16.545], [8.982, 2.656, 14.494], [2.579, 10.448, 15.12], [9.372, 9.542, 20.986], [1.666, 8.68, 15.026], [8.255, 2.955, 17.03], [3.053, 1.883, 19.588], [7.233, 7.102, 16.056], [5.925, 5.975, 15.054], [4.948, 2.642, 14.152], [9.14, 7.018, 16.5], [4.338, 6.801, 15.998], [10.192, 7.057, 20.196], [4.66, 4.052, 18.727], [5.925, 8.437, 17.664], [2.38, 6.48, 14.502], [5.929, 9.641, 12.794], [0.094, 9.193, 13.89], [3.393, 1.513, 14.281], [5.4, 7.23, 13.652], [4.552, 6.778, 18.848], [7.435, 7.05, 18.962], [9.431, 8.128, 14.872], [5.762, 4.917, 16.7], [2.289, 7.182, 20.592], [0.8, 4.748, 16.987]]}, "run_times": ["melt and quench of 2 cells with the learned potential PET-MAD, 64 runs (169 atoms): 2,121 to 4,996 s each on 4 vCPUs (AMD EPYC, Intel Xeon).", "r²SCAN relaxation, 128 runs (169 atoms): 104 to 1,045 s each on 16 vCPUs (AMD EPYC, Intel Xeon).", "HSE06 single point, 4 runs (169 atoms): 406 to 755 s each on 16 vCPUs (AMD EPYC)."]}